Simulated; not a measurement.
{"formula": "Cu2ZnSnS4", "space_group": "I-4", "property": "core-level shift in X-ray photoemission", "of": {"line": "Cu 2p", "reference": "copper, in space group 225"}, "method": {"name": "r²SCAN without spin–orbit coupling, with a core electron taken out of one atom in a supercell of 64 atoms, and the valence electrons relaxed (ΔSCF). Our own script subtracts the reference crystal's result", "program": "VASP 6.6.1, with our DFT code and pydefect 0.10.1 for a charged supercell's images", "known_error": "In our tests on 31 lines of mostly covalent crystals with a gap and no oxygen or halogen, it missed the measured shifts by 0.3 eV on average, usually too high, and by about 0.9 in diamond, AlN and ZnS, while in ionic oxides most shifts were about 1 eV too high."}, "notes": ["The hole leaves the supercell charged. The screening part includes a correction of +0.21 eV for its periodic images, with the electrons' permittivity of 9.2 to 9.3 that our DFT code gives in r²SCAN.", "Counted from the valence band's top, as the known error's measurements of such crystals are too, a shift tells as much of that top as of the atom's charge. Counted from the Fermi level, as most spectra are, the line would lie higher by up to that top's real distance from the conduction band. The top is r²SCAN's, whose error differs between kinds of state, so a small shift between two crystals with unlike tops may be the functional's.", "The sites of Cu are numbered as the structure lists them, and a value without a site is the mean over its atoms.", "A positive shift is a higher binding energy than the reference's. The initial-state part is from the level's depth in the ground state, and the screening part is positive where the hole is screened less well than in the reference. Satellites, vibrations and surfaces are left out.", "The level's depth is from the crystal's own cell, and the screening part from two runs of the supercell with the same settings, with the hole and without. There the hole's atom is a species of its own, and the others may have softer PAW files.", "The reference was calculated at its measured structure.", "The remaining notes are on the crystal's structure and ground state.", "r²SCAN puts Cu's and Ag's filled d levels too high, so such a compound's gap is typically 0.6 to 1.1 eV too narrow, and can close."], "structure": {"cell": {"a": 5.414, "c": 10.823}, "sites": [["Cu", "2a", 0, 0, 0], ["Cu", "2c", 0, 0.5, 0.25], ["Zn", "2b", 0, 0, 0.5], ["Sn", "2d", 0, 0.5, 0.75], ["S", "8g", 0.2422, 0.2642, 0.3791]], "relaxed_in": "r²SCAN", "starting_structure": "a measured one from the Crystallography Open Database"}, "values": {"binding_energy_from_the_valence_band_top_eV": 932.27, "binding_energy_shift_eV": -0.43, "initial_state_part_eV": -1.34, "screening_part_eV": 0.91, "binding_energy_from_the_valence_band_top_by_site_eV": {"Cu1": 932.27, "Cu2": 932.27}, "binding_energy_shift_by_site_eV": {"Cu1": -0.43, "Cu2": -0.43}, "initial_state_part_by_site_eV": {"Cu1": -1.34, "Cu2": -1.33}, "screening_part_by_site_eV": {"Cu1": 0.91, "Cu2": 0.91}, "counted_from": "the valence band's top", "reference_counted_from": "the Fermi level"}, "ground_state": {"method": "r²SCAN", "program": "our DFT code", "energy_above_hull_meV_per_atom": 2, "magnetic_order": "none"}, "run_times": {"this_property": ["Our DFT code, r²SCAN DFPT permittivity and Born charges with their ground state (8 atoms, 200 k-points, further k-points of its own for the field's response): 37 s on 16 vCPUs (AMD EPYC).", "pydefect, image-charge correction: 2 s on 4 vCPUs (AMD EPYC).", "Its runs, timed or not, include those on its reference."]}}